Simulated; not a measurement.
{"formula": "Cu2ZnSnSe4", "space_group": "I-42m", "property": "the gap, split-off energies, and Rashba and valley splittings of an insulator", "method": {"name": "a study of the band edges with spin–orbit coupling, starting from the crystal as relaxed in HSE06", "program": "dft", "settings": {"functional": "r2SCAN"}, "run_in": "r²SCAN with spin–orbit coupling", "as_run": ["The DFT code calculated the crystal again in r²SCAN with spin–orbit coupling, self-consistently and with no atom moved."], "in_general": "The DFT code finds the band edges self-consistently with spin–orbit coupling, on the ground state's structure. A Rashba or other linear coefficient is half the slope at which the spins' branches part, from where time reversal joins them. In r²SCAN, split-off energies lie typically 5% under the measurements in Carrier and Wei (arXiv:cond-mat/0403409). One giant Rashba splitting matches Sakano's photoemission (arXiv:1205.3005). The gaps are too narrow. The DFT code gives the levels and spins. Our own scripts take their differences and slopes, and take the crystal field out of a split-off energy by Hopfield's model."}, "notes": ["The DFT code calculated the crystal again in r²SCAN with spin–orbit coupling, self-consistently and with no atom moved."], "structure": {"cell": {"a": 5.714, "c": 11.491}, "sites": [["Cu", "4d", 0, 0.5, 0.25], ["Zn", "2a", 0, 0, 0], ["Sn", "2b", 0, 0, 0.5], ["Se", "8i", 0.2442, 0.2442, 0.1319]], "relaxed_in": "HSE06", "starting_structure": "a calculated one from the Materials Project"}, "values": {"band_gap_with_spin–orbit_coupling_in_r²SCAN_in_eV": 0, "split-off_energy_of_the_valence_edge_in_r²SCAN_in_eV": null, "spin_splitting_at_the_valence_edge_in_r²SCAN_in_meV": null, "linear_coefficient_of_the_valence_edge's_spin_splitting_in_r²SCAN_in_eV_Å": null, "share_of_Rashba's_pattern_in_the_valence_edge's_spins_in_r²SCAN_in_%": null, "share_of_the_valence_edge's_spins_on_one_axis_in_r²SCAN_in_%": null, "overall_share_of_the_valence_edge's_spins_on_one_axis_in_r²SCAN_in_%": null, "split-off_energy_of_the_conduction_edge_in_r²SCAN_in_eV": null, "spin_splitting_at_the_conduction_edge_in_r²SCAN_in_meV": null, "linear_coefficient_of_the_conduction_edge's_spin_splitting_in_r²SCAN_in_eV_Å": null, "share_of_Rashba's_pattern_in_the_conduction_edge's_spins_in_r²SCAN_in_%": null, "share_of_the_conduction_edge's_spins_on_one_axis_in_r²SCAN_in_%": null, "overall_share_of_the_conduction_edge's_spins_on_one_axis_in_r²SCAN_in_%": null, "valley_splitting_of_the_valence_edge_in_r²SCAN_in_meV": null}, "notes_on_the_results": {"notes": ["Band gap with the coupling: none, or under 0.05 eV, against none without it. So the crystal has no band edges to tell of in this functional."], "on_the_method": {"caveats": ["This is the stannite ordering. Neutron studies find the kesterite ordering, with Cu and Zn partly mixed."]}}, "run_times": {"this_calculation": ["r²SCAN+SOC single point with band energies (8 atoms, 147 k-points, with a search for the band edges over many further k-points): 2.8 min on 16 vCPUs (Intel Xeon)."]}}